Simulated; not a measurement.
{"formula": "HoMn12", "space_group": "I-4m2", "property": "Bader charges", "method": {"name": "r²SCAN, with Bader's analysis of the density", "program": "our DFT code", "known_error": "In our tests on ten compounds of lanthanides with 4f in the core, our DFT code's charge on the lanthanide was 0.03 to 0.08 e higher than VASP's, and no other element's differed by more."}, "notes": ["Sites are numbered by element in the order of the structure's list, and are given only where an element's atoms differ by 0.05 e or more.", "A Bader charge is not an oxidation state: in a salt it's usually smaller, and in an alloy it also counts how the atoms share the space.", "Our own script averages the atoms' charges, and gives any maximum of the density on a bond between two like atoms of a non-metal or metalloid to those atoms.", "Electrons between the atoms, as in an electride, count as an atom's unless the density has a maximum there.", "The remaining notes are on the crystal's structure and ground state.", "Ho is calculated as trivalent, with its 4f electrons held in the core, so their moment and levels are left out. Its PAW file is pslibrary's, regenerated with an added f projector that was set by agreement with VASP.", "r²SCAN can give a metal moments that are too large, or that the real one lacks, and can choose the wrong order.", "r²SCAN's large moments on Mn made several metals' volumes over 5% too large in our tests."], "caution": "The crystal's structure or ground state is in some doubt; see the notes after the results.", "structure": {"cell": {"a": 9.043, "c": 5.031}, "sites": [["Ho", "2a", 0, 0, 0], ["Mn", "8h", 0.2463, 0.7463, 0.25], ["Mn", "8i", 0.2235, 0, 0.5275], ["Mn", "8i", 0.3516, 0, 0.036]], "relaxed_in": "r²SCAN", "starting_structure": "a calculated one from the Materials Project"}, "values": {"mean_charges_e": {"Ho": 1.54, "Mn": -0.13}, "charges_of_unlike_sites_e": {"Mn1": -0.25, "Mn2": -0.19, "Mn3": 0.05}, "mean_basin_volumes_Å3": {"Ho": 17.0, "Mn": 15.7}}, "ground_state": {"method": "r²SCAN", "program": "our DFT code", "energy_above_hull_meV_per_atom": 14, "magnetic_order_without_4f_moments": "antiferromagnetic", "kind_of_order_is_decided_in_this_method": false}, "notes_on_the_results": {"notes": ["The remaining notes are on the crystal's structure and ground state.", "The crystal's relaxation began in space group I4/mmm with 13 atoms in the primitive cell, and didn't keep that symmetry.", "The magnetic order is undecided, since the runs disagree on how the lowest states rank.", "Against the structure on which the magnetic orders were first compared, the lowest one's relaxation strains the crystal by up to 1.9% and shifts atoms by up to 0.18 Å."]}, "run_times": {"this_property": ["Our DFT code, r²SCAN single point with Bader charges (26 atoms, 250 k-points, spin-polarised): 96 s on 16 vCPUs (AMD EPYC)."]}}